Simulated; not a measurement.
{"formula": "Ba3W2O9", "space_group": "R-3c", "property": "point defect", "of": {"defect": "O vacancy", "site": ["O", "18e", 0.8549, 0, 0.25]}, "method": {"name": "HSE06 supercell at one k-point, with the atoms held where r²SCAN left them after a search in PBEsol, and corrected for its size", "program": "VASP 6.6.1, with our DFT code for the band gap and the permittivities, and pydefect 0.10.1 for the correction", "known_error": "Seven anion vacancies' levels were 0.5 eV from measured ones on average."}, "notes": ["In such a compound of W, HSE06's gap may be too wide as well as too narrow, and the levels' depths err with it.", "The remaining notes are on the crystal's structure and ground state.", "In a wide-gap oxide of Ti, V, Nb, Ta, Mo or W, the gap in r²SCAN is typically 0 to 15% below the measured edge of absorption, by our tests."], "caution": "Some of these results are doubtful; see the notes after them.", "values": {"host_band_gap_eV": 5.01, "stable_charges": [2, 0], "further_charges_may_be_stable": true, "transition_levels": [{"charges": "+2/0", "above_valence_band_eV": 2.91, "below_conduction_band_eV": 2.1}]}, "structure": {"cell": {"a": 10.158, "c": 13.996}, "sites": [["Ba", "18e", 0.3291, 0, 0.25], ["W", "12c", 0, 0, 0.145], ["O", "18e", 0.8549, 0, 0.25], ["O", "36f", -0.0014, 0.1604, 0.0897]], "relaxed_in": "r²SCAN", "starting_structure": "a measured one from the Crystallography Open Database"}, "ground_state": {"method": "r²SCAN", "program": "our DFT code", "energy_above_hull_meV_per_atom": 0, "magnetic_order": "none"}, "notes_on_the_results": {"notes": ["Charges from +2 to 0 were calculated, in a supercell of 56 atoms whose images lie 10.2 Å apart. There, at one mean-value k-point, away from Γ, VASP relaxed seven defect structures with PBEsol, and then, with r²SCAN, the best at each charge that the defect held. A relaxation stops, often at its first step in the second functional, once it is predicted to gain under 4 meV more in the first or 8 meV in the second, and that gain is counted. One that runs out of steps may have up to 50 meV left. The size correction (after Kumagai and Oba) uses a static permittivity of 17.2 to 18.2 by axis. Of two sites it is on the one that is lowest at a charge of +2, by 0.61 eV in PBEsol. Its other charges were started only there, and on another site its levels may differ.", "VASP then ran HSE06 on three of the defect's structures and on the perfect cell, with the atoms held. Those are the states that were stable in r²SCAN or might become so, and the hybrid hasn't tested any other charge. The valence-band top is the perfect cell's highest level, moved by r²SCAN's step from its k-point to the true top, and the gap of 5.0 eV is HSE06's by our DFT code. These values leave out spin–orbit coupling, which narrows the ground state's gap by 0.05 eV.", "As the Fermi level rises through the gap, the defect's charge goes from +2 to 0. (+2/0) lies 2.91 eV above the valence-band top and 2.10 eV below the conduction-band bottom. It takes more than one electron at once, but there the charge +1 lies 0.02 eV higher, so near that a negative U isn't shown. No negative state was found to be stable in the gap.", "Counting from the valence-band top, the study from r²SCAN's energies, in the same gap, has (+2/+1) at 2.86 eV; (+1/0) at 2.97 eV.", "At a charge of +2, its 2 nearest W (at first 2.08 Å away) move about 0.15 Å outwards. At a charge of 0, its 2 nearest W (at first 2.08 Å away) move about 0.05 Å inwards.", "No run was made at a negative charge, since the search stops where PBEsol shows no level of the defect's own for more electrons, so such a state isn't ruled out."]}, "run_times": {"this_property": ["Our DFT code, HSE06 single point with band energies (28 atoms, 3×3×3 k-mesh, bands at 2 k-points): 1.7 min on 16 vCPUs (AMD EPYC).", "Our DFT code, r²SCAN single point with band energies (28 atoms, 54 k-points, bands at 4 k-points): 16 s on 4 vCPUs (AMD EPYC).", "Our DFT code, r²SCAN DFPT Γ-point phonons, permittivity and Born charges with their ground state (28 atoms, 3×3×3 k-mesh, further k-points of its own for the field's response): 56 s on 16 vCPUs (AMD EPYC).", "pydefect, finite-size charge corrections, 9 runs: 2 to 3 s each on 4 vCPUs (AMD EPYC), summing to 19 s.", "Its runs, timed or not, include those on the perfect crystal, and the semilocal search for the defect's structures."]}}